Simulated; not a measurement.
{"formula": "MoNiAu2", "space_group": "P4mm", "property": "plasma frequency and Fermi velocity", "method": {"name": "r²SCAN", "program": "The DFT code and BoltzTraP2 26.3.1", "known_error": "In our tests on 28 metals, its plasma frequencies missed the measured ones by 13% in the median and were mostly too high, most of all in the magnets Fe and FeSn, at 1.7 and 2.6 times the measured."}, "notes": ["BoltzTraP2 interpolated the bands from 1944 irreducible k-points. The sums over the Fermi surface are at 300 K, without spin–orbit coupling. The plasma frequency is Drude's, unscreened. All electrons are taken to have one mean free path λ, which isn't calculated. Correlations that make electrons heavier are left out."], "structure": {"cell": {"a": 2.766, "c": 7.92}, "sites": [["Mo", "1a", 0, 0, 0], ["Ni", "1b", 0.5, 0.5, 0.2079], ["Au", "1a", 0, 0, 0.4445], ["Au", "1b", 0.5, 0.5, 0.7324]], "relaxed_in": "r²SCAN", "starting_structure": "a calculated one from the Alexandria database"}, "values": {"plasma_frequency_eV": 5.11, "rms_fermi_velocity_1e5_m_per_s": 4.64, "resistivity_times_mean_free_path_1e-16_ohm_m2": 9.6, "lowest_plasma_frequency_eV": 4.33, "highest_plasma_frequency_eV": 5.46, "resistivity_times_mean_free_path_along_best_axis_1e-16_ohm_m2": 8.37, "resistivity_times_mean_free_path_along_worst_axis_1e-16_ohm_m2": 13.6}, "ground_state": {"method": "r²SCAN", "program": "dft", "energy_above_hull_meV_per_atom": 111, "magnetic_order": "none"}, "notes_on_the_results": {"notes": ["The plasma frequency is 5.46 eV in the ab plane and 4.33 along c, with a root mean square of 5.11. On their own k-mesh, these sums have 0.70 states per eV and atom at the Fermi level.", "The resistivity times λ is 8.37 × 10⁻¹⁶ Ω m² in the ab plane and 13.6 along c, with a harmonic mean of 9.60."]}, "run_times": {"this_property": ["r²SCAN single point with band energies, 6 runs (4 atoms, 726 k-points): from 12 s (bands at 126 k-points) to 38 s (bands at 767 k-points) on 4 vCPUs, summing to 2.0 min.", "r²SCAN single point with band energies (4 atoms, 726 k-points, bands at 1,944 k-points): 12 s on 16 vCPUs (Intel Xeon).", "BoltzTraP2, band interpolation and Boltzmann transport, 4 runs (4 atoms, 5 bands): from 9 s (126 irreducible k-points) to 34 s (1,944 irreducible k-points) on 4 vCPUs (Intel Xeon), summing to 74 s.", "Together these used 16 vCPU-minutes."]}}